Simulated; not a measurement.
{"formula": "Sr3(BO3)P", "space_group": "P6_3/mmc", "property": "doping limits", "method": {"name": "r²SCAN supercells of the charged native defects, at one k-point, corrected for their size, and set against HSE06's band edges", "program": "VASP 6.6.1, with our DFT code for the band edges and the permittivity, and pydefect 0.10.1 for the correction", "known_error": "Where two crystals' limits differed by 0.75 eV or more, the one with the lower value had reached the higher measured carrier density in 26 of 26 p-type pairs, mostly against three oxides, and 36 of 47 n-type ones, and in wide gaps the limits can be too hopeful by 0.7 eV or more."}, "notes": ["The limits are from vacancies of Sr, B, P and O; the vacancy of a whole BO₃ ion; interstitial Sr, B, P and O; the antisites O on P, O on Sr, O on B, P on Sr, P on B, Sr on O, Sr on P, B on O, P on O and B on P. Net charges are in brackets, with any spin. With its electrons paired, each is taken at its usual charges, or, if it has none, at growing charges of both signs, up to one that is too great for it, and beyond 4 only as far as its ions' full charges lead. Unpaired electrons are tried where one of those states has a level for them. A listed state needn't be the defect's stable one anywhere in the gap, and at a high charge may include carriers that the host traps beside it. No molecular ion was calculated as an interstitial. The supercell has 64 atoms, and its images lie 10.5 Å apart. There, at one mean-value k-point, away from Γ, VASP relaxed 169 defect structures with PBEsol, and then, with r²SCAN, each defect's best at each charge that it held. A relaxation stops, often at its first step in the second functional, once it is predicted to gain under 4 meV more in the first or 8 meV in the second, and that gain is counted. One that runs out of steps may have up to 50 meV left. The size correction (after Kumagai and Oba) uses a static permittivity of 10.5 to 12.6 by axis.", "A limit is the Fermi level at which the first of these native defects costs nothing, and says nothing of whether a dopant dissolves or is shallow.", "The remaining notes are on the crystal's structure and ground state.", "The gap in r²SCAN is typically 20 to 30% too narrow, by our tests."], "caution": "Some of these results are doubtful; see the notes after them.", "structure": {"cell": {"a": 5.262, "c": 12.742}, "sites": [["Sr", "2b", 0, 0, 0.25], ["Sr", "4f", "1/3", "2/3", 0.6009], ["B", "2c", "1/3", "2/3", 0.25], ["P", "2a", 0, 0, 0], ["O", "6h", 0.4845, 0.969, 0.25]], "relaxed_in": "r²SCAN", "starting_structure": "a measured one from the Crystallography Open Database"}, "values": {"host_band_gap_eV": 2.91, "p_type_limit_above_valence_band_eV": 0.05, "n_type_limit_below_conduction_band_eV": null, "growth_for_these_limits": "the best for each doping", "are_only_lower_bounds": true}, "ground_state": {"method": "r²SCAN", "program": "our DFT code", "energy_above_hull_meV_per_atom": 0, "magnetic_order": "none"}, "notes_on_the_results": {"notes": ["Aligned by the mean electrostatic potential, HSE06's valence-band top lies 0.37 eV below r²SCAN's, and its conduction-band bottom 0.03 eV below r²SCAN's, whose gap is 2.57 eV with the supercell's settings. The chemical potentials are bounded by the crystal's competing phases, calculated in our DFT code with r²SCAN at 0 K, and by O₂ at 1000 K and 1 bar, with free energies from CODATA and the NIST-JANAF tables. Any lower form of its own formula is ignored.", "p-type limit: 0.05 eV, counted from the valence-band top into the gap. With the Fermi level there, the BO₃ vacancy (3+) costs nothing. The mean of this limit and that from DD-RSH-CAM's edge is too near zero to tell whether p-type doping is hindered. This is in the growth that favours p-type doping most, with chemical potentials, counted from the elements at 0 K, of −2.02 eV for Sr, −1.23 eV for B, −0.49 eV for P and −4.26 eV for O, in equilibrium with solid Sr₃(BO₃)₂ from the Materials Project, solid Sr₃P₄ from the Materials Project and solid Sr₃(PO₄)₂ from the Materials Project.", "In that growth, with the Fermi level at the valence-band top, the formation energies, in the order in which the donors would pin it, are −0.16 eV for the BO₃ vacancy (3+), 0.52 eV for the BO₃ vacancy (2+, spin 1/2), 0.85 eV for the P vacancy (3+), 0.62 eV for the P vacancy (2+, spin 1/2), 0.70 eV for the O vacancy (2+), 1.51 eV for Sr on O (4+), 1.44 eV for interstitial P (3+), 0.97 eV for P on B (2+), 1.09 eV for interstitial Sr (2+), 0.68 eV for P on B (+, spin 1/2), 3.45 eV for B on O (5+), 2.10 eV for interstitial B (3+), 2.95 eV for B on O (4+, spin 1/2), 2.30 eV for B on O (3+), 2.48 eV for Sr on O (3+, spin 1/2), 3.38 eV for Sr on P (4+, spin 1/2), 0.86 eV for interstitial P (+, spin 1), 2.87 eV for P on Sr (3+), 5.03 eV for Sr on P (5+), 3.47 eV for Sr on P (3+), 1.20 eV for the O vacancy (+, spin 1/2), 2.42 eV for P on Sr (2+, spin 1/2), 2.67 eV for B on O (2+, spin 1/2), 2.93 eV for Sr on O (2+), 2.96 eV for interstitial B (2+, spin 1/2), 1.58 eV for the P vacancy (+), 1.61 eV for O on P (+), 5.15 eV for Sr on P (2+, spin 1/2), 2.61 eV for P on Sr (+), 3.42 eV for interstitial Sr (+, spin 1/2), 3.74 eV for B on O (+, spin 1), 4.79 eV for Sr on O (+, spin 1/2), 7.22 eV for Sr on P (+, spin 1) and 13.02 eV for O on B (+). Where a defect costs more at a greater charge, by these energies it never takes that charge with the Fermi level in the gap. Around the BO₃ vacancy (3+), its 9 nearest Sr (at first 3.04 to 3.58 Å away) move about 0.2 Å outwards, counted from where the ion's middle was.", "n-type limit: not settled, since the atoms didn't settle around one form of O on Sr (4−), which might pin first. The structures that did settle put it at 0.08 eV or more, counted from the conduction-band bottom into the gap. With the Fermi level at that value, the Sr vacancy (2−) costs nothing. This is with chemical potentials, counted from the elements at 0 K, of −0.70 eV for Sr, −0.50 eV for B, −2.21 eV for P and −5.25 eV for O, in equilibrium with solid SrB₆ from the Materials Project, solid Sr₄P₂O from the Materials Project and solid SrO from the Materials Project.", "In that growth, with the Fermi level at the conduction-band bottom, the formation energies, in the order in which the acceptors would pin it, are −0.15 eV for the Sr vacancy (2−), 0.12 eV for interstitial O (2−), 2.64 eV for P on Sr (5−), 1.79 eV for P on Sr (3−), 2.50 eV for P on Sr (4−, spin 1/2), 1.91 eV for interstitial P (2−, spin 1/2), 4.33 eV for O on Sr (4−), 2.32 eV for O on Sr (2−), 3.75 eV for O on Sr (3−, spin 1/2), 3.79 eV for the B vacancy (3−), 3.87 eV for B on O (3−), 2.73 eV for P on Sr (2−, spin 1/2), 2.77 eV for B on P (2−), 3.32 eV for B on O (2−, spin 1/2), 1.68 eV for interstitial P (−), 2.20 eV for interstitial O (−, spin 1/2), 2.34 eV for P on O (−), 7.31 eV for Sr on P (3−, spin 2), 5.08 eV for the B vacancy (2−, spin 1/2), 5.19 eV for Sr on O (2−, spin 1), 2.86 eV for the P vacancy (−), 8.61 eV for O on B (3−), 2.89 eV for B on P (−, spin 1/2), 6.94 eV for Sr on P (2−, spin 3/2), 3.54 eV for B on O (−), 4.19 eV for P on Sr (−, spin 1), 4.26 eV for O on Sr (−, spin 1/2), 4.97 eV for Sr on O (−, spin 1/2), 10.08 eV for O on B (2−, spin 1/2), 6.47 eV for Sr on P (−, spin 1) and 12.99 eV for O on B (−). Where a defect costs more at a greater charge, by these energies it never takes that charge with the Fermi level in the gap. For O on B (5−) there is only a rough estimate from PBEsol, by which it would pin the Fermi level later. Around the Sr vacancy (2−), its 3 nearest O (at first 2.52 Å away) move about 0.3 Å outwards.", "HSE06 often falls short in a gap this wide. DD-RSH-CAM, a hybrid whose exact exchange follows the crystal's screening in r²SCAN, puts the band edges 3.6 eV apart, by our DFT code and without spin–orbit coupling. In oxides that is often 0.5 eV or more too wide. With its edges in place of HSE06's, the same defects would give a p-type limit of 0.45 eV. In our tests on four oxides and nitrides, published n-type limits lay within about 0.2 eV of DD-RSH-CAM's, and three p-type ones between the two hybrids'.", "Interstitial P (2+), O on Sr (2+), O on Sr (+), O on B (3+), O on B (2+) and Sr on O (5+) are left out, since each doesn't hold that charge here, and takes electrons from the valence band or from distant atoms. The P vacancy (3−), the P vacancy (2−), interstitial P (3−), Sr on O (4−) and Sr on O (3−) are left out, since each doesn't hold that charge here, and gives electrons to the conduction band or to distant atoms. The Sr vacancy (−) is left out, since it gave no energy, so a limit may in truth lie deeper in the gap. Whether a defect holds a charge was tested only in PBEsol or r²SCAN, so a state that is left out might be held with the Fermi level between r²SCAN's band edge and HSE06's. The p-type limit lies beyond r²SCAN's own band edge, so such a state could pin the Fermi level sooner. One of the runs for each of P on Sr (2+, spin 1/2), O on Sr (4−), O on Sr (3−, spin 1/2) and P on Sr (−, spin 1) gave no usable energy, so a cheaper form may have been missed. A hole or an electron in a wide orbital that is made of a band's own states is taken to move with that band's edge from r²SCAN to HSE06. The formation energies above include that change, which is 0.74 eV for Sr on P (5+), −0.06 eV for the P vacancy (−), −0.03 eV for interstitial P (2−, spin 1/2), −0.06 eV for Sr on O (2−, spin 1) and −0.03 eV for Sr on P (2−, spin 3/2).", "A self-trapped hole in the perfect crystal, which isn't counted here, costs nothing with the Fermi level 0.20 eV above the valence-band top, so by this method it pins the Fermi level there first."]}, "run_times": {"this_property": ["Our DFT code, r²SCAN single point (16 atoms, 50 k-points): 11 s on 4 vCPUs (AMD EPYC).", "Our DFT code, HSE06 single point with band energies (16 atoms, 50 k-points, bands at 2 k-points): 55 s on 16 vCPUs (AMD EPYC).", "Our DFT code, r²SCAN single point with band energies (16 atoms, 108 k-points, bands at 4 k-points): 12 s on 4 vCPUs (AMD EPYC).", "Our DFT code, r²SCAN DFPT Γ-point phonons, permittivity and Born charges with their ground state (16 atoms, 75 k-points, further k-points of its own for the field's response): 39 s on 16 vCPUs (AMD EPYC).", "pydefect, finite-size charge corrections, 246 runs: 1 to 4 s each on 4 vCPUs, summing to 9.5 min.", "Our DFT code, r²SCAN DFPT permittivity and Born charges with their ground state (16 atoms, 75 k-points, further k-points of its own for the field's response): 12 s on 16 vCPUs (AMD EPYC).", "Our DFT code, RPA@r²SCAN dielectric matrix at one q-point with its ground state (16 atoms, 4 k-points, 1,275 empty bands, 150 eV screening cutoff): 30 s on 16 vCPUs (AMD EPYC).", "Our DFT code, DD-RSH-CAM single point (16 atoms, 50 k-points): 46 s on 16 vCPUs (AMD EPYC).", "Our DFT code, DD-RSH-CAM's screened stand-in single point with band energies (16 atoms, 50 k-points, bands at 2 k-points): 81 s on 16 vCPUs (AMD EPYC).", "Its runs, timed or not, include those on the perfect crystal, and any on an element, but not those behind its hull of competing phases."]}}